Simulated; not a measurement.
{"fragment": "Mo(CO)3", "formula": "MoC3O3", "face": "hexagonal MoSi₂(10-11)", "about": "Part of a network of reactions for the thermal atomic layer deposition of MoSi2 on itself. The slab was cut from the crystal at rev-vdW-DF2's lattice (a = 4.612, c = 6.600 Å), and is 6.8 Å thick, with its lowest 45% of atoms held and Si outermost. In rev-vdW-DF2 it had the lowest surface energy, by only 0.7%, of 24 endings of 6 low-index faces that aren't polar, each in its smallest cell, at chemical potentials midway between those of the film's equilibria with its two neighbouring solids. In rev-vdW-DF2's tests of this slab with Cl, CO and an adatom, a finer k-mesh than the energies' moved an energy of adsorption by up to 0.02 eV (1.5%), a wider cell (where the site was the same) by 0.02 eV (1.3%), and more held layers by 0.03 eV (2.0%), where the percentages are of those energies' mean size. The solid MoSi2 of a cycle's reactions is the usual form, against which this one's static energy is +0.028 eV an atom in rev-vdW-DF2. The film is taken to be this form of the crystal, though it may grow in another, or be amorphous.", "method": "Plane-wave PAW DFT. rev-vdW-DF2 made the structures and vibrations, from starts that learned potentials proposed, and r²SCAN+rVV10, optB88-vdW and RPBE are single points on those structures. optB88-vdW is close kin to rev-vdW-DF2, so their agreement shows little, and RPBE has no dispersion, so it binds large fragments too weakly. A star marks what is adsorbed. Each fragment is alone in its cell on a clean face, where a film that grows is crowded and rough. Energies are electronic, with no zero-point energy unless they say so. The slab is Mo18Si42, with its lowest 27 atoms held, in a cell of 1.07 nm² by 22.5 Å, with a dipole correction. Its k-mesh is 2×2 shifted for structures and 3×3 for energies, which are extrapolated from a Gaussian smearing of 0.2 eV. Each energy had a search for lower electronic states. rev-vdW-DF2's also tested for a magnet, and the other methods have spin only where it found one. Free molecules and solids were relaxed in rev-vdW-DF2 too, in cells and meshes of their own, and each method has one cutoff for them and the slab. Atoms count as bonded within 1.22 times the sum of their covalent radii plus 0.1 Å, and hollows of different stacking aren't told apart. Wavenumbers are with the slab held still, so by the reduced mass the stretch of a bond to one of its atoms is too low, by up to about half where that atom is much the lighter.", "search": "The learned potential PET-MAD relaxed 112 starts, which were made by docking it at random sites. It then tried 96 changes to the lowest. Another learned potential relaxed 144 more starts. DFT relaxed 3 of the proposed structures.", "known_errors": ["Against 9 binding energies of H, O and small molecules on Ru, Rh and Ir, derived from measurements, the mean absolute error was 0.33 eV (29% of the mean size) in rev-vdW-DF2, 0.49 (43%) in r²SCAN+rVV10, 0.33 (29%) in optB88-vdW and 0.29 (25%) in RPBE. In rev-vdW-DF2, all of them were too strong. RPBE's error is mostly that of NH₃ and two alkanes, which it binds too weakly or not at all. In rev-vdW-DF2, 7 differences between them of over 0.2 eV (0.61 on average) were 25% off, and 100% had the right sign. So rev-vdW-DF2 missed our pass mark (0.2 eV and 25%, with differences under 50% off and 85% right in sign). Trends between faces are barely tested. No measured case had a halogen, a precursor or a large ligand, or was on Mo or a compound.", "In all 26 whole reactions that were checked against tabulated enthalpies (of metal halides, carbonyls and RuO₄), all four methods put the way from the gaseous precursor to the film too far uphill, by a mean 1.6 to 1.9 eV a molecule (47% to 57% of the mean size). Their spread doesn't show this error, and how it's shared among the steps is unknown.", "A random 75 early fragments were searched again, about three times as hard and from another seed. In rev-vdW-DF2 that found a state over 0.1 eV lower (3% of a mean formation energy) in 6 of them, by at most 0.8 eV. The larger ones among them had had about 50 to 65 starts on PET-MAD, where later ones have 112."], "first_starts_that_became_something_else_on_PET-MAD": {"Mo(CO)2* + CO*": 1, "MoOC(CO)2*": 1}, "formation_energy_eV": {"reaction": "Mo(solid) + 3 CH4(g) + 3 H2O(g) → Mo(CO)3* + 9 H2(g)", "rev-vdW-DF2": 3.91, "r²SCAN+rVV10": 4.58, "optB88-vdW": 3.6, "RPBE": 4.74, "range": "1.14 eV, 27% of their mean size (0.98 eV without RPBE)", "signs": "agree"}, "in_rev-vdW-DF2": {"bonded": "Mo to 1 Mo and 4 Si", "bonds_to_the_slab_Å": {"Mo1–Si(s)": [2.53, 2.59, 2.62, 2.66], "Mo1–Mo(s)": [3.07]}, "own_bonds_Å": {"Mo1–C2": 2.02, "C2–O3": 1.15, "Mo1–C4": 2.01, "C4–O5": 1.16, "Mo1–C6": 2.01, "C6–O7": 1.16}, "bader_charge_e": -0.0, "bader_charges_e": {"Mo1": 0.88, "C2": 0.83, "O3": -1.11, "C4": 0.82, "O5": -1.1, "C6": 0.8, "O7": -1.12}, "work_function_eV": {"clean": 5.07, "with_it": 5.53}, "d_band_centre_of_the_bonded_atoms_when_clean_eV": -0.28, "largest_move_of_a_slab_atom_Å": 0.15, "wavenumbers_cm-1": "41 49 56 69 77 83 117 159 169 390 402 402 415 448 451 479 507 538 1934 1954 1994", "poses_and_their_eV_above_it_on_the_structures_mesh": [["Mo to 1 Mo and 4 Si", 0.0], ["Mo to 1 Mo and 4 Si; C to 1 Mo", 0.34], ["Mo to 1 Mo and 4 Si; O to 1 Mo", 0.54]], "structure_Å": "Mo1 0.00 0.00 1.09; C2 1.23 -0.94 2.38; O3 1.92 -1.53 3.10; C4 -1.52 -0.48 2.32; O5 -2.39 -0.74 3.04; C6 -0.05 1.78 2.02; O7 -0.09 2.81 2.56; Mo(s) 0.19 1.28 -1.69; Si(s) 1.14 -1.11 -0.95; Si(s) -1.99 0.04 -0.47; Si(s) -0.80 -2.30 0.02; Si(s) 2.12 1.13 0.04"}, "run_times": ["a search for a fragment's poses with the learned potential PET-MAD (67 atoms): 553 s on 16 vCPUs (Intel Xeon).", "relaxations with a learned potential, and not DFT (67 atoms): 31 s on one shared H100.", "rev-vdW-DF2 relaxation of a slab, 4 runs (60 to 67 atoms): 35 to 236 s each on 16 vCPUs (AMD EPYC, Intel Xeon).", "rev-vdW-DF2 single point on a slab, with a search for lower electronic states, 3 runs (60 to 67 atoms): 17 to 391 s each on 16 vCPUs (AMD EPYC, Intel Xeon).", "r²SCAN+rVV10 single point on a slab, with a search for lower electronic states, 2 runs (60 to 67 atoms): 61 to 62 s each on 16 vCPUs (AMD EPYC).", "optB88-vdW single point on a slab, with a search for lower electronic states, 2 runs (60 to 67 atoms): 51 to 101 s each on 16 vCPUs (Intel Xeon).", "RPBE single point on a slab, with a search for lower electronic states, 2 runs (60 to 67 atoms): 16 to 34 s each on 16 vCPUs (AMD EPYC, Intel Xeon).", "rev-vdW-DF2 force constants of an adsorbate by finite differences in the DFT code, 2 runs (67 atoms): 147 to 530 s each on 16 vCPUs (AMD EPYC, Intel Xeon)."]}